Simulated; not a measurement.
{"formula": "NaLi2CeBi2", "space_group": "P-3m1", "property": "altermagnetism and spin splitting", "method": {"name": "r²SCAN+rVV10", "program": "dft", "known_error": "Its classing of a given order agreed with a second analysis for all 137 antiferromagnets in our tests, so it is as sure as the calculated order and structure."}, "notes": ["These values belong to the calculated collinear order, which may well not be the real one, and another order would have others.", "The values leave out spin–orbit coupling.", "The remaining notes are on the crystal's structure and ground state.", "r²SCAN leaves the 4f electron of trivalent Ce at the Fermi level, which can make an insulator a metal. A partly filled 4f shell has several states in r²SCAN, and a calculation can end in one that is up to 0.1 eV per atom above the lowest.", "The ground state's two gaps alone don't show whether spin–orbit coupling has inverted the bands.", "In our tests on intermetallic compounds and pnictides of trivalent Ce, HSE06 narrowed the gap in over a third, and widened it in most others. So the gap in r²SCAN+rVV10 can be too wide as well as too narrow.", "With spin–orbit coupling a gap in r²SCAN+rVV10 is usually too narrow, unless the bands are inverted, so it needn't be nearer the real one than the gap without.", "r²SCAN+rVV10 can choose the wrong magnetic order, or give one to a crystal that really has none."], "structure": {"cell": {"a": 4.781, "c": 7.652}, "sites": [["Na", "1a", 0, 0, 0], ["Li", "2d", "1/3", "2/3", 0.1565], ["Ce", "1b", 0, 0, 0.5], ["Bi", "2d", "1/3", "2/3", 0.7463]], "relaxed_in": "r²SCAN+rVV10", "starting_structure": "a calculated one, made by putting other elements into a structure from the Materials Project or the Crystallography Open Database and relaxing it with the learned potential PET-OMat"}, "values": {"is_altermagnet": false, "largest_spin_moment_within_a_sphere_μB": 1.08}, "ground_state": {"method": "r²SCAN+rVV10", "program": "dft", "energy_above_hull_meV_per_atom": 0, "magnetic_order": "antiferromagnetic"}, "notes_on_the_results": {"notes": ["In the calculated order, spins are opposed in 2/3 of the Ce–Ce pairs at 4.78 Å. The real crystal's pattern can be another.", "It isn't an altermagnet, since a translation takes one spin's atoms to the other's, which makes the two spins' bands the same at every k-point. None of the orders that were searched is one."]}}